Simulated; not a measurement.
{"material": "amorphous SiO₂/largely crystalline HfO₂ with an oxide layer of 50% Nb and 50% Y", "family": "dipole layers between amorphous silica and largely crystalline hafnia", "design": {"dopant": "Nb", "codopant": "Y", "share": 50}, "added_cations_1e14_per_cm2": {"Nb": 3.63, "Y": 3.63}, "method": "Learned potentials made this structure. NEP89 quenched the two films, and PET-MAD relaxed them, and then, with every mass set to 25 u, melted the middle of the stack at 5000 K, held it at 3200 K for 4.5 ps, cooled it to 1400 K in 9 ps and then to 100 K, and relaxed it. r²SCAN at 500 eV (PAW, Γ point, dipole correction) then relaxed it for up to 12 steps, towards 0.12 eV/Å. Atoms tagged 0 stayed where the potentials put them, and those tagged 2 moved as one body. The undoped stacks' and crystalline oxides' values were calculated beforehand in the DFT code, with the same PAW files. A threshold shift is the vacuum step of a blank, which is the same stack with a layer of HfO₂, less this stack's.", "check_against_measurements": "This method missed its check: for six elements, differences between mean shifts were 0.32 V off, where 0.25 was allowed and predicting no change gives 0.44. That supports a large change's direction, and not its size. The other quantities are unchecked. No measured shift was compared for Nb. Measured with Y alone, in other stacks: −0.14 V for 0.1 nm of its oxide, and −0.22 V for 0.7 nm (Zheng et al., IEEE Transactions on Electron Devices, 2022).", "limits": "There is no silicon channel, gate metal or fixed charge, and the layer was put at the interface by hand. The potentials have no explicit long-range electrostatics. PET-MAD's energies favour large dipoles more than r²SCAN's do, so it probably exaggerates differences between layers. The slab's free faces can set its gap. The melt's height is fixed by an assumed volume for each oxide, which the added thickness mostly repeats.", "note": "This is one small glass. Its step scatters from glass to glass by 0.6 to 1.2 V, depending on the layer, so only the mean of many is a prediction. A state's shares are as the DFT code divides it among the atoms, and another division would give other shares.", "zero_of_the_shifts": "The blank only adds HfO₂ to HfO₂, which should shift nothing, yet its vacuum step lies 0.26 ± 0.05 V from that of the stack with no layer, for an unknown cause. So the zero of these shifts is unsure by about that much, and those from the blank were mostly more negative than the measured ones. This layer's mean shift is negative from the blank and positive from the stack with no layer, so the calculation doesn't show which way it moves a threshold.", "threshold_shift_of_all_cells_V": {"mean": -0.158, "standard_error": 0.061, "cells": 126, "mean_from_the_stack_with_no_layer": 0.104}, "r2SCAN": {"vacuum_step_hafnia_less_silica_eV": -0.988, "slab_gap_eV": 3.41, "highest_filled_state_shares": {"O": 0.96, "Si": 0.0, "Hf": 0.04, "Nb": 0.0, "Y": 0.0}, "lowest_empty_state_shares": {"O": 0.3, "Si": 0.0, "Hf": 0.04, "Nb": 0.65, "Y": 0.01}, "threshold_shift_V": 0.072, "largest_force_left_eV_per_angstrom": 0.048, "dopants": {"Nb": {"effective_coordination_number": 4.64, "oxygen_bond_angstrom": 1.924, "share_of_its_oxygens_on_Si": 0.06, "share_of_its_oxygens_on_Hf": 0.62}, "Y": {"effective_coordination_number": 5.24, "oxygen_bond_angstrom": 2.247, "share_of_its_oxygens_on_Si": 0.21, "share_of_its_oxygens_on_Hf": 0.63}}, "Si_O_Si_bridges": 45, "oxygens_on_one_Si": 6, "O_O_bonds": 0}, "structure_from_the_learned_potentials": {"cell_angstrom": [10.5, 10.5, 30.0], "elements": "O O O O O O O O O O Si O O Si O Si O Si Si Si O O Si O Si Si O O O O O O O O O Si Si Si Si O O O O Si Si Si Si O O O O O O Si O Si Si Si O Si Si O O O Si O O O O O O O O O Hf O O Hf O O O O Hf Hf O Hf Hf O O O O O O O Hf Hf Hf O O O Hf O O O O Hf O O O O O Hf Hf O O O O Hf O O O Hf Hf O O Hf Hf O O O Hf O Hf O O Hf Hf O Hf O Hf O O O Nb O Y Nb O Y O O O O O O O Y O O O Y O Nb O O Nb O", "tags": "111111010110011001101100110001111110100000001100101011010100010101000000212212122222111121121111122112211112221212222211212122112222211111212211111111111111111111111111", "positions_angstrom": [[2.11, 5.865, 12.469], [4.606, 6.465, 13.13], [9.489, 10.19, 11.111], [1.368, 0.42, 10.14], [10.092, 4.689, 11.131], [8.525, 3.288, 12.685], [4.453, 9.65, 7.022], [7.558, 0.187, 12.878], [8.537, 1.467, 6.573], [8.735, 6.848, 11.221], [3.614, 5.441, 12.24], [7.376, 3.233, 5.26], [0.946, 4.693, 7.262], [3.566, 2.243, 12.763], [5.838, 0.094, 10.846], [6.876, 3.673, 9.183], [5.668, 2.308, 6.785], [5.947, 0.144, 12.463], [1.592, 1.995, 10.491], [7.638, 4.477, 6.301], [7.56, 4.697, 10.225], [6.968, 2.123, 9.673], [7.037, 1.801, 6.045], [3.736, 7.984, 9.08], [1.143, 0.767, 14.452], [10.403, 10.29, 9.788], [4.227, 7.091, 6.674], [0.634, 2.072, 6.853], [2.06, 8.692, 7.155], [9.275, 8.614, 13.162], [3.876, 3.902, 12.965], [4.045, 5.676, 10.663], [5.296, 9.244, 13.035], [0.42, 2.353, 11.55], [9.202, 6.029, 13.797], [10.15, 5.696, 7.285], [8.581, 7.172, 12.826], [1.544, 3.213, 7.591], [5.978, 0.838, 9.432], [6.539, 0.26, 5.668], [0.088, 8.867, 8.987], [5.784, 6.479, 8.65], [7.687, 3.846, 7.799], [4.573, 2.698, 7.911], [5.589, 7.693, 12.602], [4.747, 6.919, 9.832], [0.469, 8.68, 7.405], [9.09, 5.178, 6.16], [5.572, 7.693, 10.985], [5.279, 3.87, 8.825], [2.38, 1.568, 13.694], [10.352, 9.984, 6.63], [3.028, 2.167, 11.232], [9.136, 10.18, 12.7], [9.738, 0.863, 8.76], [10.094, 3.53, 12.273], [5.798, 6.813, 7.043], [8.981, 5.52, 10.302], [4.536, 1.378, 8.867], [9.944, 0.983, 7.159], [3.575, 8.362, 7.492], [7.021, 7.308, 13.193], [6.461, 5.6, 6.214], [0.801, 1.541, 15.882], [6.073, 9.755, 6.884], [4.977, 1.399, 12.958], [9.519, 5.755, 8.779], [6.605, 8.215, 6.732], [3.15, 3.108, 7.25], [6.627, 10.364, 8.3], [1.504, 2.949, 9.179], [10.481, 7.232, 6.888], [4.626, 1.342, 22.923], [10.113, 5.714, 21.103], [1.123, 8.064, 24.312], [1.121, 9.318, 22.729], [0.503, 6.789, 16.271], [6.372, 5.479, 23.212], [9.576, 8.139, 20.744], [1.126, 6.592, 22.925], [6.372, 4.104, 24.682], [8.12, 9.32, 22.73], [9.873, 5.481, 23.212], [4.625, 2.812, 24.314], [4.988, 0.235, 19.736], [1.122, 1.306, 20.18], [9.323, 9.742, 19.504], [1.226, 3.901, 18.146], [8.123, 6.595, 22.922], [6.08, 9.64, 17.167], [7.873, 8.244, 18.934], [1.126, 4.066, 22.732], [8.879, 4.737, 16.474], [7.842, 7.401, 16.378], [3.215, 3.269, 18.066], [1.049, 7.649, 20.889], [1.262, 10.301, 17.174], [2.875, 1.664, 24.74], [2.873, 4.105, 24.691], [10.402, 0.917, 18.442], [8.272, 2.424, 20.599], [9.868, 1.666, 24.74], [2.875, 6.916, 24.74], [3.695, 5.237, 18.681], [1.149, 9.538, 19.804], [4.469, 1.946, 20.754], [2.562, 2.943, 20.275], [6.372, 9.356, 24.688], [8.124, 1.347, 22.914], [4.623, 6.594, 22.921], [2.882, 0.506, 21.09], [9.871, 0.23, 23.213], [3.374, 9.547, 19.51], [6.372, 6.913, 24.739], [9.873, 6.915, 24.738], [4.629, 9.319, 22.727], [4.62, 4.067, 22.731], [2.873, 0.23, 23.212], [6.264, 6.197, 21.165], [9.88, 0.558, 21.082], [1.122, 1.342, 22.929], [4.436, 6.398, 20.28], [4.625, 8.063, 24.312], [10.353, 2.971, 20.356], [2.873, 9.357, 24.681], [8.123, 2.814, 24.308], [4.796, 4.925, 15.48], [7.827, 0.561, 19.605], [8.123, 4.072, 22.726], [6.378, 1.663, 24.737], [8.122, 8.064, 24.313], [9.872, 4.107, 24.684], [6.375, 0.227, 23.212], [6.385, 2.15, 21.206], [10.09, 9.019, 17.594], [1.137, 4.588, 20.155], [8.149, 6.529, 20.36], [4.935, 2.681, 18.932], [1.123, 2.815, 24.316], [3.123, 8.013, 20.798], [2.874, 5.477, 23.217], [9.868, 9.357, 24.685], [8.471, 2.495, 15.399], [7.892, 4.386, 20.037], [9.471, 7.223, 17.222], [4.763, 7.956, 18.966], [1.003, 5.8, 14.254], [6.233, 7.856, 17.561], [1.581, 9.881, 15.19], [6.316, 1.076, 18.18], [6.141, 4.287, 16.948], [2.738, 5.529, 21.142], [9.19, 5.97, 18.601], [10.276, 0.517, 13.546], [1.257, 6.583, 19.212], [2.486, 1.054, 18.379], [3.862, 3.319, 16.232], [2.625, 6.757, 17.333], [6.52, 4.498, 14.392], [2.682, 8.95, 17.656], [2.885, 5.688, 15.441], [10.008, 2.752, 17.11], [5.083, 6.784, 16.467], [7.578, 4.604, 18.003], [0.178, 3.857, 13.772], [6.597, 6.133, 18.729], [8.293, 4.023, 14.458], [8.037, 2.69, 18.318]]}, "structure_after_r2SCAN": {"cell_angstrom": [10.5, 10.5, 30.0], "elements": "O O O O O O O O O O Si O O Si O Si O Si Si Si O O Si O Si Si O O O O O O O O O Si Si Si Si O O O O Si Si Si Si O O O O O O Si O Si Si Si O Si Si O O O Si O O O O O O O O O Hf O O Hf O O O O Hf Hf O Hf Hf O O O O O O O Hf Hf Hf O O O Hf O O O O Hf O O O O O Hf Hf O O O O Hf O O O Hf Hf O O Hf Hf O O O Hf O Hf O O Hf Hf O Hf O Hf O O O Nb O Y Nb O Y O O O O O O O Y O O O Y O Nb O O Nb O", "tags": "111111010110011001101100110001111110100000001100101011010100010101000000212212122222111121121111122112211112221212222211212122112222211111212211111111111111111111111111", "positions_angstrom": [[2.054, 5.868, 12.303], [4.54, 6.496, 13.062], [9.412, 10.181, 11.039], [1.362, 0.402, 10.156], [10.085, 4.735, 11.108], [8.528, 3.214, 12.525], [4.453, 9.65, 7.022], [7.515, 0.187, 12.85], [8.537, 1.467, 6.573], [8.667, 6.91, 11.116], [3.563, 5.463, 12.126], [7.376, 3.233, 5.26], [0.946, 4.693, 7.262], [3.604, 2.299, 12.644], [5.818, 0.075, 10.827], [6.876, 3.673, 9.183], [5.668, 2.308, 6.785], [5.916, 0.164, 12.438], [1.628, 1.981, 10.46], [7.638, 4.477, 6.301], [7.548, 4.705, 10.221], [6.966, 2.122, 9.673], [7.037, 1.801, 6.045], [3.736, 7.984, 9.08], [1.13, 0.846, 14.206], [10.394, 10.286, 9.776], [4.227, 7.091, 6.674], [0.634, 2.072, 6.853], [2.06, 8.692, 7.155], [9.234, 8.633, 13.094], [3.866, 3.957, 12.836], [4.053, 5.678, 10.587], [5.222, 9.285, 13.019], [0.476, 2.386, 11.512], [9.13, 6.016, 13.596], [10.15, 5.696, 7.285], [8.512, 7.215, 12.72], [1.544, 3.213, 7.591], [5.978, 0.838, 9.432], [6.539, 0.26, 5.668], [0.088, 8.867, 8.987], [5.784, 6.479, 8.65], [7.687, 3.846, 7.799], [4.573, 2.698, 7.911], [5.528, 7.747, 12.564], [4.748, 6.934, 9.807], [0.469, 8.68, 7.405], [9.09, 5.178, 6.16], [5.534, 7.734, 10.958], [5.279, 3.87, 8.825], [2.379, 1.638, 13.495], [10.352, 9.984, 6.63], [3.099, 2.186, 11.109], [9.078, 10.193, 12.624], [9.738, 0.863, 8.76], [10.088, 3.529, 12.196], [5.798, 6.813, 7.043], [8.957, 5.543, 10.281], [4.536, 1.378, 8.867], [9.944, 0.983, 7.159], [3.575, 8.362, 7.492], [6.963, 7.362, 13.128], [6.461, 5.6, 6.214], [0.797, 1.692, 15.575], [6.073, 9.755, 6.884], [5.0, 1.461, 12.9], [9.519, 5.755, 8.779], [6.605, 8.215, 6.732], [3.15, 3.108, 7.25], [6.627, 10.364, 8.3], [1.504, 2.949, 9.179], [10.481, 7.232, 6.888], [4.667, 1.708, 22.437], [10.165, 6.068, 20.62], [1.165, 8.429, 23.826], [1.162, 9.683, 22.243], [0.523, 7.153, 15.873], [6.414, 5.844, 22.726], [9.639, 8.485, 20.287], [1.167, 6.958, 22.438], [6.413, 4.47, 24.196], [8.161, 9.685, 22.243], [9.914, 5.846, 22.726], [4.667, 3.177, 23.828], [5.065, 0.604, 19.239], [1.172, 1.653, 19.778], [9.33, 10.097, 19.078], [1.249, 4.216, 17.674], [8.164, 6.96, 22.436], [6.162, 9.945, 16.702], [7.943, 8.541, 18.459], [1.168, 4.432, 22.246], [8.927, 4.895, 16.056], [7.898, 7.669, 15.941], [3.229, 3.56, 17.611], [1.108, 7.979, 20.411], [1.312, 10.564, 16.892], [2.916, 2.03, 24.254], [2.914, 4.471, 24.204], [10.43, 1.238, 18.087], [8.305, 2.754, 20.144], [9.91, 2.031, 24.253], [2.916, 7.281, 24.254], [3.728, 5.562, 18.23], [1.23, 9.888, 19.305], [4.524, 2.293, 20.265], [2.604, 3.308, 19.836], [6.414, 9.721, 24.202], [8.165, 1.713, 22.428], [4.665, 6.96, 22.435], [2.949, 0.848, 20.626], [9.912, 0.595, 22.727], [3.48, 9.883, 19.09], [6.413, 7.279, 24.253], [9.914, 7.281, 24.252], [4.671, 9.684, 22.241], [4.662, 4.432, 22.245], [2.914, 0.595, 22.726], [6.312, 6.561, 20.689], [9.909, 0.903, 20.633], [1.164, 1.708, 22.443], [4.476, 6.732, 19.823], [4.666, 8.429, 23.826], [10.392, 3.321, 19.896], [2.915, 9.722, 24.195], [8.165, 3.179, 23.822], [4.814, 5.146, 15.093], [7.829, 0.88, 19.146], [8.165, 4.437, 22.24], [6.419, 2.028, 24.251], [8.164, 8.43, 23.827], [9.913, 4.473, 24.198], [6.417, 0.592, 22.726], [6.425, 2.52, 20.741], [10.091, 9.381, 17.191], [1.171, 4.926, 19.669], [8.204, 6.875, 19.902], [4.976, 3.031, 18.462], [1.165, 3.181, 23.83], [3.178, 8.344, 20.336], [2.916, 5.843, 22.731], [9.91, 9.722, 24.198], [8.251, 2.55, 15.251], [7.926, 4.745, 19.604], [9.505, 7.593, 16.827], [4.872, 8.286, 18.546], [0.924, 5.844, 14.076], [6.268, 8.164, 17.088], [1.599, 9.989, 14.938], [6.376, 1.456, 17.639], [6.207, 4.583, 16.526], [2.735, 5.915, 20.66], [9.23, 6.263, 18.132], [10.226, 0.571, 13.385], [1.274, 6.945, 18.712], [2.525, 1.432, 17.974], [3.966, 3.483, 15.814], [2.686, 7.1, 16.908], [6.434, 4.539, 13.949], [2.821, 9.287, 17.262], [2.842, 5.802, 15.186], [10.04, 2.991, 16.739], [5.106, 7.093, 16.008], [7.636, 4.92, 17.601], [0.104, 3.862, 13.715], [6.658, 6.46, 18.266], [8.173, 4.051, 14.236], [8.079, 3.01, 17.965]]}, "run_times": ["melt and quench of 2 cells with the learned potential PET-MAD, 64 runs (168 atoms): 2,430 to 6,181 s each on 4 vCPUs (AMD EPYC, Intel Xeon).", "r²SCAN relaxation, 128 runs (168 atoms): 105 to 1,023 s each on 16 vCPUs (AMD EPYC, Intel Xeon).", "HSE06 single point, 4 runs (168 atoms): 433 to 1,474 s each on 16 vCPUs (AMD EPYC, Intel Xeon)."]}